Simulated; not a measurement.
{"material": "amorphous Ta₅₄Si₂₅Zr₂₁ oxide", "nominal_atomic_percent": {"O": 69.42, "Si": 7.65, "Ta": 16.51, "Zr": 6.42}, "how_its_cells_were_made": "The learned potential PET-MAD-S 1.6 cooled 6 melts of about 99 atoms (starting temperature 4000 to 4500 K) at 88 to 98 K/ps, with its pressure corrected to DFT's, to 45% of their starting temperature, and then to 300 K in a few ps. VASP, in r²SCAN+rVV10 without spin, then relaxed each glass's atoms and volume at 0 K. Springs kept the hot anions from pairing. So fast a quench leaves more disorder than a real glass has, and the composition may really crystallise or unmix.", "cells": 6, "density": {"method": "The volume that VASP's r²SCAN+rVV10 gave after the learned potential's quench.", "known_error": "It was 4% from the measured density (root mean square) in 45 oxide glasses and dense films.", "g_per_cm3": 5.9}, "thermal_conductivity": {"method": "Calculated by the harmonic theory of Allen and Feldman, in r²SCAN+rVV10 without spin, by our plane-wave PAW DFT code. That relaxed each cell's atoms again at its volume, to 0.003 eV/Å, and found its force constants by perturbation theory, at 500 eV and Γ. They were interpolated to 4×4×4 wavevectors, with the long-ranged forces of the Born charges. A mode's diffusivity sums its couplings to the others by the heat flux, and we gave that sum's delta function a Gaussian's standard deviation of 1.2 to 1.3 meV, which is four spacings of the lower half of the modes. The modes have Bose–Einstein statistics, and the structure is frozen at every temperature. Anharmonicity, the long free paths of sound waves, any electrons' heat and a film's interfaces are left out.", "known_error": "It usually reads low, and it failed its check on films. For about 55 bulk oxide glasses at room temperature, it gave a median 0.8 of the measured value, and 0.65 to 1.1 for eight in ten. About a quarter of those were measured as diffusivities, which we multiplied by our own heat capacities. For 19 oxide and nitride films the median was 0.8 too, but that range was 0.5 to 1.6, and it predicted the changes between one laboratory's films no better than assuming none. In–Zn and In–Ga–Zn oxides read 0.45 to 0.75, and no oxide of Hf or Zr could be checked. Other temperatures are nearly unchecked, and the cold values can be much lower still, as Si₃N₄'s was at 100 K.", "numerical_tests": "In tests on three to fourteen oxide cells each, other k-points, a higher cutoff or HSE06 moved the value at 300 K by under 2%. Twice the atoms moved Al₂O₃'s by 2%, and SiO₂'s by −1 ± 8%. VASP's force constants, with our own sum, agreed within 3% in two cells.", "cautions": ["Some of these results are doubtful; see the notes after them."], "at_300_k_w_per_m_k": 0.672, "its_standard_error_over_the_cells": 0.02, "by_cell_at_300_k_w_per_m_k": {"1": 0.642, "2": 0.68, "3": 0.631, "4": 0.747, "5": 0.685, "6": 0.648}, "thermal_diffusivity_at_300_k_mm2_per_s": 0.317, "by_temperature_w_per_m_k": {"100 K": 0.352, "150 K": 0.472, "200 K": 0.559, "250 K": 0.623, "300 K": 0.672, "400 K": 0.738, "500 K": 0.778, "600 K": 0.804}, "notes_on_the_results": {"cautions": ["In cells 4 and 6, some interpolated modes away from Γ are imaginary, and are left out."]}}, "minimum_thermal_conductivity": {"method": "Cahill and Pohl's formula, for comparison, with the speeds of sound from Voigt's averages of VASP's r²SCAN+rVV10 elastic constants. For those a learned potential proposed how the ions follow a strain.", "known_error": "For about 75 oxides and nitrides, the value at 300 K was a median 1.0 times the measured one, and 0.7 to 1.6 for eight in ten. Such cells' Young's moduli average about a fifth under the measured ones, so the speeds are probably a tenth low.", "longitudinal_and_transverse_speeds_km_per_s": [4.17, 2.35], "at_300_k_w_per_m_k": 0.8, "at_high_temperature_w_per_m_k": 0.86}, "thermodynamics": {"method": "Our harmonic sums over the same r²SCAN+rVV10 modes of our DFT code, at constant volume.", "known_error": "They weren't checked against measurements. They leave out anharmonicity, expansion, the glass transition and the configurational entropy.", "heat_capacity_j_per_g_k": {"100 K": 0.148, "150 K": 0.221, "200 K": 0.279, "250 K": 0.324, "300 K": 0.359, "400 K": 0.407, "500 K": 0.436, "600 K": 0.455}, "vibrational_entropy_at_300_k_j_per_k_and_mole_of_atoms": 18.7, "zero_point_energy_mev_per_atom": 78.7}, "vibrations": {"method": "Our sums over the same harmonic r²SCAN+rVV10 modes and Allen–Feldman diffusivities of our DFT code, with the cells pooled. A participation ratio is 1 where all atoms share a mode's energy equally.", "known_error": "They weren't checked against measurements. In four cells of various glasses, VASP's wavenumbers agreed within about 5 cm⁻¹ (root mean square). So small a cell describes the lowest band poorly, and overstates a localised mode's participation ratio.", "columns": ["per cent of the modes", "their mean diffusivity in mm²/s", "per cent of the conductivity at 300 K", "their mean participation ratio at Γ", "per cent of the infrared intensity at Γ, by the Born charges of every cell"], "by_wavenumber_per_cm": {"0 to 100": [9.5, 0.552, 23.2, 0.24, 0.6], "100 to 200": [16.1, 0.374, 25.8, 0.36, 2.9], "200 to 300": [15.7, 0.305, 19.0, 0.38, 9.1], "300 to 400": [13.7, 0.257, 12.5, 0.37, 12.8], "400 to 500": [11.1, 0.2, 6.9, 0.28, 11.9], "500 to 600": [8.7, 0.187, 4.2, 0.21, 12.6], "600 to 700": [7.1, 0.202, 3.0, 0.18, 15.4], "700 to 800": [4.9, 0.271, 2.2, 0.18, 10.9], "800 to 900": [4.7, 0.276, 1.7, 0.18, 9.4], "900 to 1000": [4.7, 0.198, 0.9, 0.14, 7.4], "1000 to 1100": [3.3, 0.215, 0.5, 0.09, 5.9], "1100 to 1200": [0.7, 0.07, 0.0, 0.03, 1.2]}}, "dielectric_response": {"method": "Perturbation theory in r²SCAN+rVV10 by our DFT code, on a shifted 2×2×2 mesh, with the ions' part from the harmonic modes at Γ. One soft mode can dominate that part in a cell, so these are medians over every cell.", "known_error": "These weren't themselves checked against measurements. In 356 oxide cells both constants were a median 2% above those of a method in VASP, whose static constant erred by about 25% against measured oxides. That one was 1.6 to 1.8 times too high for five of nine films with much La or Zr, and only 0.4 to 0.6 of the four highest measured constants, those of Nb₂O₅, SrTa₂O₆, LaLuO₃ and a bismuth borate.", "electronic_dielectric_constant": 3.77, "static_dielectric_constant": 14.7, "mean_born_charges_e": {"O": -2.28, "Si": 3.85, "Ta": 5.82, "Zr": 5.19}}, "run_times": ["r²SCAN+rVV10 relaxation, perturbation theory with a field and Allen–Feldman sums in our DFT code, 6 runs (98 to 102 atoms): 369 to 679 s each on 16 vCPUs (AMD EPYC)."]}